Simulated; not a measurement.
{"formula": "MoPd5Au2", "space_group": "I4/mmm", "property": "magnetic moments under pressure", "method": {"name": "r²SCAN, from cells of slightly less and more volume with the shape and atoms relaxed, at 0 K", "program": "dft", "known_error": "In our tests of r²SCAN on three strongly magnetic metals, the net moment's fall with pressure was within 12% of the measured one in two of them, but three times too small in YFe₂, and in 29 crystals whose d ln m/d ln V was 1 or more, another meta-GGA found no magnetic order in half, and typically differed by a factor of two in the rest."}, "notes": ["The values leave out spin–orbit coupling.", "The remaining notes are on the crystal's structure and ground state.", "r²SCAN can give a metal moments that are too large, or that the real one lacks, and can choose the wrong order."], "structure": {"cell": {"a": 3.971, "c": 15.789}, "sites": [["Mo", "2a", 0, 0, 0], ["Pd", "2b", 0, 0, 0.5], ["Pd", "8g", 0, 0.5, 0.1176], ["Au", "4e", 0, 0, 0.2529]], "relaxed_in": "r²SCAN", "starting_structure": "a calculated one from the Alexandria database"}, "values": {"log_moment_slope_with_log_volume": 3.35, "hydrostatic_bulk_modulus_GPa": 184}, "ground_state": {"method": "r²SCAN", "program": "dft", "energy_above_hull_meV_per_atom": 23, "magnetic_order": "antiferromagnetic"}, "notes_on_the_results": {"notes": ["With 2% less and more volume (steps of 0.02 in ln V), and the shape and atoms relaxed, in the same magnetic order, the pressure changes by +3.91 and −3.46 GPa, which is a bulk modulus of 184 GPa. Each 1% of volume changes a by 0.31% and c by 0.39%.", "The integral of the spin density's size, which is 0.15 μB per atom, changes by −6.64% when squeezed and by +6.76% when stretched, so d ln m/d ln V is 3.35."]}, "run_times": {"this_property": ["r²SCAN relaxation in a fixed cell, 8 runs (16 atoms, 420 k-points, spin-polarised): from 58 s (2 steps) to 99 s (4 steps) on 16 vCPUs (AMD EPYC), summing to 9.3 min."]}}